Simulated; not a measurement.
{"formula": "NbPdSi", "space_group": "Pnma", "property": "plasma frequency and Fermi velocity", "method": {"name": "r²SCAN", "program": "The DFT code and BoltzTraP2 26.3.1", "known_error": "In our tests on 28 metals, its plasma frequencies missed the measured ones by 13% in the median and were mostly too high, most of all in the magnets Fe and FeSn, at 1.7 and 2.6 times the measured."}, "notes": ["BoltzTraP2 interpolated the bands from 1323 irreducible k-points. The sums over the Fermi surface are at 300 K, without spin–orbit coupling. The plasma frequency is Drude's, unscreened. All electrons are taken to have one mean free path λ, which isn't calculated. Correlations that make electrons heavier are left out."], "caution": "Some of these results are doubtful; see the notes after them.", "values": {"plasma_frequency_eV": 2.77, "rms_fermi_velocity_1e5_m_per_s": 2.79, "resistivity_times_mean_free_path_1e-16_ohm_m2": 19.2, "lowest_plasma_frequency_eV": 2.61, "highest_plasma_frequency_eV": 2.93, "resistivity_times_mean_free_path_along_best_axis_1e-16_ohm_m2": 17.3, "resistivity_times_mean_free_path_along_worst_axis_1e-16_ohm_m2": 21.7}, "structure": {"cell": {"a": 6.462, "b": 3.754, "c": 7.449}, "sites": [["Nb", "4c", 0.0275, 0.25, 0.1637], ["Pd", "4c", 0.1479, 0.25, 0.5625], ["Si", "4c", 0.2692, 0.25, 0.8697]], "relaxed_in": "r²SCAN", "starting_structure": "a calculated one from the Materials Project"}, "ground_state": {"method": "r²SCAN", "program": "dft", "energy_above_hull_meV_per_atom": 0, "magnetic_order": "none"}, "notes_on_the_results": {"notes": ["The plasma frequency is 2.93 eV along c, 2.75 along a and 2.61 along b, with a root mean square of 2.77.", "The resistivity times λ is 17.3 × 10⁻¹⁶ Ω m² along c, 19.1 along a and 21.7 along b, with a harmonic mean of 19.2.", "A check of the slopes at some points suggests that the interpolation makes the plasma frequency about 5% too low."]}, "run_times": {"this_property": ["r²SCAN single point with band energies, 7 runs (12 atoms, 270 k-points): from 6 s (bands at 84 k-points) to 50 s (bands at 495 k-points) on 16 vCPUs, summing to 2.5 min.", "BoltzTraP2, band interpolation and Boltzmann transport, 4 runs (12 atoms, 4 bands): from 3 s (84 irreducible k-points) to 11 s (1,323 irreducible k-points) on 4 vCPUs (AMD EPYC), summing to 20 s.", "Together these used 42 vCPU-minutes."]}}